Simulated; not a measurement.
{"formula": "Sr2MgIr2", "space_group": "Immm", "property": "orbital make-up of the electronic states", "method": {"name": "r²SCAN, with Löwdin's projections of the states", "program": "our DFT code", "known_error": "In our tests on 61 crystals, our DFT code and VASP agreed within 0.05 eV on a centre and 1 point on a share nine times in ten, but another choice of orbitals often changes a share by 10 to 60% of itself, and typically moves a centre by 0.1 eV, or by 0.3 for an early metal's d and 0.7 for a metal's p."}, "notes": ["Our DFT code projects the states on free atoms' orbitals, made orthogonal by Löwdin's method, and our own script averages over energy, so counts and shares are approximate.", "A shell's centre is the mean energy of the middle 80% of its filled states, over all its element's atoms, and its marks are the means around their 10% and 90% points. Its count includes its share of the bonds, so a formally empty shell has one too.", "Energies are from the Fermi level, and states are counted down to −12 eV. A shell may have gaps between its marks, so its centre is a mean and needn't be a level. Weight in a distant band can pull a mark far out, and the centre too.", "Densities of states are of both spins, and are converged to about 5%, except beside narrow peaks and in dips. Those at the Fermi level are averaged over about 0.1 eV, so beside a steep edge they take in its tail.", "The rest of the states lies in shells that aren't named, such as most elements' outer s, or in no orbital, as between the atoms. Most metals' empty p shells aren't projected on, so their neighbours' counts and shares take in part of that weight.", "The empty d shell of Sr is projected on for the shares, and not for the counts.", "The d shell of Sr is wide enough to take in part of the neighbours' states, so its weight at the Fermi level can be too high.", "These states are calculated without spin–orbit coupling, which would split Ir 5d.", "The remaining notes are on the crystal's structure and ground state.", "The magnetic orders were compared without spin–orbit coupling, which is strong on Ir, and can change which is lowest."], "caution": "The crystal's structure or ground state is in some doubt; see the notes after the results.", "structure": {"cell": {"a": 4.482, "b": 5.587, "c": 9.57}, "sites": [["Sr", "4i", 0, 0, 0.3017], ["Mg", "2b", 0, 0.5, 0.5], ["Ir", "4g", 0, 0.2714, 0]], "relaxed_in": "r²SCAN", "starting_structure": "a calculated one from the Alexandria database"}, "values": {"filled_shells": {"Ir 5d": {"electrons_per_atom": 8.5, "centre_eV": -2.18, "lower_mark_eV": -3.5, "upper_mark_eV": -0.9}}, "states_at_the_fermi_level_per_eV_per_atom": 0.54, "mean_states_per_eV_per_atom_in_ranges_from_the_fermi_level": {"−1.5 to 0 eV": 0.69, "−0.3 to 0 eV": 0.51, "0 to 0.3 eV": 0.52, "0 to 1.5 eV": 0.58}, "shares_at_the_fermi_level_percent": {"Ir 5d": 55, "Sr 4d": 20, "the rest": 25}, "states_at_the_fermi_level_per_eV_per_atom_of_its_element": {"Sr 4d": 0.26, "Ir 5d": 0.74}}, "ground_state": {"method": "r²SCAN", "program": "our DFT code", "energy_above_hull_meV_per_atom": 46, "magnetic_order": "ferromagnetic", "kind_of_order_is_decided_in_this_method": false}, "notes_on_the_results": {"notes": ["Within 1.5 eV of the Fermi level the density of states, per eV and atom and averaged over about 0.1 eV, is highest (1.89) at the lower end of that range. Within 1.5 eV of the Fermi level it is lowest (0.46) at −0.70 eV.", "The remaining notes are on the crystal's structure and ground state.", "The magnetic order is undecided, since the lowest states are too close to rank with confidence. DFT often gives a metal weak moments that the real one lacks, so this one's may not be real.", "Spin–orbit coupling takes the ground state's largest spin moment from 0.33 to 0.22 μB."]}, "run_times": {"this_property": ["Our DFT code, r²SCAN single point with density of states, 2 runs (5 atoms, 9×9×9 k-mesh, 16×16×16 k-mesh for the density of states, spin-polarised): 40 to 43 s each on 16 vCPUs (AMD EPYC).", "Of these, the runs added for the analysis of the shells (methods run: r²SCAN) used 11 vCPU-minutes.", "Of these, the runs added for the analysis of the Fermi level (methods run: r²SCAN) used 11 vCPU-minutes.", "A calculation may also rest on runs that weren't added for it."]}}